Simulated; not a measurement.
{"formula": "NbGe2", "space_group": "P6_222", "property": "dilute substitutional solute", "of": {"solute": "Cu"}, "method": {"name": "r²SCAN supercell, relaxed in a fixed cell and corrected for its strain", "program": "dft", "known_error": "In pure non-magnetic metals, plain r²SCAN missed 22 measured heats of solution by 0.13 eV on average and up to 0.5, 32 changes of volume by 0.6 Å³ and up to 3.8, with transition metals' the worst, and 18 bindings with a vacancy by 0.07 eV and up to 0.2, and all three heats at saturation were 0.3 to 0.7 eV too high; no compound was checked."}, "notes": ["One atom of Cu took the place of one of Ge or Nb in a supercell of 72 atoms that repeats every 10.0 Å, and the atoms were relaxed in the fixed cell. Each of two unlike sites was calculated."], "caution": "Some of these results are doubtful; see the notes after them.", "structure": {"cell": {"a": 4.979, "c": 6.776}, "sites": [["Nb", "3c", 0.5, 0, 0], ["Ge", "6i", 0.1633, 0.3266, 0]], "relaxed_in": "r²SCAN", "starting_structure": "a calculated one from the Materials Project"}, "values": {"replaces": "Ge", "heat_of_solution_from_its_element_eV": 0.4, "chemical_potential_of_the_replaced_atom_for_that_heat_from_its_element_eV": -0.07, "heat_of_solution_at_saturation_eV": 0.54, "change_of_volume_Å3_per_solute_atom": -1.7}, "ground_state": {"method": "r²SCAN", "program": "dft", "energy_above_hull_meV_per_atom": 0, "magnetic_order": "none"}, "notes_on_the_results": {"notes": ["Its heat of solution on Ge is 0.40 eV, counted from fcc Cu (space group Fm-3m). That is for the growth of the host that favours the solute most, with a chemical potential, counted from the element at 0 K, of −0.07 eV for Ge, in equilibrium with solid Nb₅Ge₃ from Alexandria. The heat would be 2.02 eV on Nb, in the growth that favours each. So those differences needn't be site preferences. The Cu prefers the site of Ge to that of Nb by 1.76 eV where the host is grown poorest in Ge, and the site of Ge to that of Nb by 1.55 eV where it is poorest in Nb. At saturation the heat on Ge is 0.54 eV, with chemical potentials, counted from the elements at 0 K, of −0.14 eV for Cu and −0.07 eV for Ge, in equilibrium with solid Nb₅Ge₃ from Alexandria and solid NbCuGe₂ from Alexandria. That heat depends on how stable solid Nb₅Ge₃ and solid NbCuGe₂ really are, for which only a predicted structure was used. The higher the heat at saturation, the less dissolves.", "With the Cu on Ge, relaxing moves the nearest atoms: 5 Ge by 0.15 Å inwards on average; 5 Nb by 0.06 Å outwards on average. The Cu ends 0.04 Å off the site, and as nearest neighbours has 5 Ge at 2.54 to 2.75 Å and 5 Nb at 2.75 to 2.93 Å. By the cell's stress and the host's bulk modulus, each atom of Cu would shrink the crystal by 1.7 Å³, or 11% of a mean atom's volume. The Cu has next to no moment.", "On Nb the Cu would change the volume by +0.7 Å³, ends 0.57 Å off the site, and has 7 Ge at 2.48 to 2.82 Å.", "No site between the atoms was calculated. Each cell was relaxed again after the Cu had been pushed 0.3 Å off its place, so that no symmetry could hold it. That lowered the cell's energy by 0.07 eV for the lone Cu on Nb, and the results above are for that form. A lower form may still have been missed. Zero-point motion and the entropy of vibrations are left out."]}, "run_times": {"this_property": ["Choice of a supercell: 3 s on 16 vCPUs (AMD EPYC).", "r²SCAN single point, 3 runs (9 atoms, 1,440 k-points): 25 to 30 s each on 4 vCPUs (AMD EPYC), summing to 81 s.", "r²SCAN single point, 6 runs (72 atoms): from 81 s (18 k-points, spin-polarised) to 6.8 min (180 k-points) on 16 vCPUs (AMD EPYC), summing to 19 min.", "r²SCAN relaxation in a fixed cell, 7 runs (72 atoms, 18 k-points): from 37 s (4 steps) to 2.4 min (7 steps) on 16 vCPUs (AMD EPYC), summing to 10 min.", "Together these used 7.8 vCPU-hours.", "Its runs, timed or not, include those on the perfect crystal, but not any shared ones behind its elements' energies and its competing phases."]}}